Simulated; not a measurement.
{"formula": "C26H18F8N4O8", "space_group": "P-1", "property": "electric field gradients and quadrupole couplings", "method": {"name": "r²SCAN+rVV10", "program": "dft", "known_error": "In our tests on 74 crystals, 83 quadrupole couplings of various elements lay typically 10% from the measured ones, and within 25% four times in five, though small ones can be far off."}, "notes": ["The gradients are for atoms at rest. Vzz is the tensor's principal value of largest size. A coupling is the size of eQVzz/h, for the isotope's tabulated quadrupole moment Q (Stone, IAEA, INDC(NDS)-0833, 2021). A site's number counts its element's sites in the structure's order.", "Our tests had no ²H, and no ¹⁴N in a molecule. Where water or a CH₃, NH₃ or NH₄ group turns, a measured coupling is an average, and can be far smaller.", "The remaining notes are on the crystal's structure and ground state.", "In a crystal of molecules, the gap in r²SCAN+rVV10 was typically 35 to 45% narrower than by G₀W₀ in our tests."], "caution": "Some of these results are doubtful; see the notes after them.", "structure": {"cell": {"a": 6.944, "b": 9.612, "c": 9.495, "alpha": 92.73, "beta": 109.34, "gamma": 89.24}, "sites": [["C", "2i", 0.0346, 0.3023, 0.4776], ["C", "2i", 0.0718, 0.5613, 0.5085], ["C", "2i", 0.1646, 0.8894, 0.4574], ["C", "2i", 0.1912, 0.8743, 0.6947], ["C", "2i", 0.1981, 0.3541, 0.9729], ["C", "2i", 0.2196, 0.4973, 0.9724], ["C", "2i", 0.2389, 0.1309, 0.1146], ["C", "2i", 0.2723, 0.2833, 0.1046], ["C", "2i", 0.2867, 0.9949, 0.5376], ["C", "2i", 0.318, 0.5777, 0.1013], ["C", "2i", 0.3472, 0.7337, 0.1011], ["C", "2i", 0.3712, 0.3635, 0.2341], ["C", "2i", 0.3929, 0.5064, 0.2327], ["H", "2i", 0.0997, 0.3035, 0.3877], ["H", "2i", 0.1256, 0.5623, 0.4125], ["H", "2i", 0.1579, 0.2819, 0.5811], ["H", "2i", 0.1123, 0.8636, 0.3392], ["H", "2i", 0.1686, 0.8399, 0.7947], ["H", "2i", 0.2057, 0.5511, 0.6077], ["H", "2i", 0.2347, 0.949, 0.0169], ["H", "2i", 0.3595, 0.0779, 0.502], ["H", "2i", 0.3803, 0.0553, 0.7674], ["O", "2i", 0.2016, 0.0873, 0.2212], ["O", "2i", 0.2001, 0.7993, 0.0141], ["O", "2i", 0.2576, 0.0544, 0.0023], ["O", "2i", 0.4879, 0.2178, 0.8144], ["N", "2i", 0.106, 0.8162, 0.5578], ["N", "2i", 0.3018, 0.9828, 0.6841], ["F", "2i", 0.0959, 0.2878, 0.8437], ["F", "2i", 0.142, 0.5568, 0.8406], ["F", "2i", 0.4507, 0.3032, 0.3649], ["F", "2i", 0.4832, 0.5753, 0.363]], "relaxed_in": "r²SCAN+rVV10", "starting_structure": "a measured one from the Crystallography Open Database"}, "values": {"sites": {"C1": {"Vzz_1e21_V_per_m2": 3.92, "asymmetry": 0.22}, "C2": {"Vzz_1e21_V_per_m2": -0.81, "asymmetry": 0.88}, "C3": {"Vzz_1e21_V_per_m2": -2.57, "asymmetry": 0.48}, "C4": {"Vzz_1e21_V_per_m2": -2.26, "asymmetry": 0.03}, "C5": {"Vzz_1e21_V_per_m2": 3.87, "asymmetry": 0.73}, "C6": {"Vzz_1e21_V_per_m2": 4.12, "asymmetry": 0.66}, "C7": {"Vzz_1e21_V_per_m2": 3.13, "asymmetry": 0.57}, "C8": {"Vzz_1e21_V_per_m2": 1.29, "asymmetry": 0.08}, "C9": {"Vzz_1e21_V_per_m2": -2.57, "asymmetry": 0.21}, "C10": {"Vzz_1e21_V_per_m2": 1.65, "asymmetry": 0.16}, "C11": {"Vzz_1e21_V_per_m2": 3.09, "asymmetry": 0.18}, "C12": {"Vzz_1e21_V_per_m2": 4.0, "asymmetry": 0.7}, "C13": {"Vzz_1e21_V_per_m2": 3.87, "asymmetry": 0.73}, "H1": {"Vzz_1e21_V_per_m2": 2.69, "asymmetry": 0.08, "isotope": "2H", "quadrupole_coupling_size_MHz": 0.186, "highest_NQR_line_MHz": 0.143}, "H2": {"Vzz_1e21_V_per_m2": 2.73, "asymmetry": 0.04, "isotope": "2H", "quadrupole_coupling_size_MHz": 0.189, "highest_NQR_line_MHz": 0.143}, "H3": {"Vzz_1e21_V_per_m2": 2.6, "asymmetry": 0.08, "isotope": "2H", "quadrupole_coupling_size_MHz": 0.18, "highest_NQR_line_MHz": 0.138}, "H4": {"Vzz_1e21_V_per_m2": 2.92, "asymmetry": 0.08, "isotope": "2H", "quadrupole_coupling_size_MHz": 0.202, "highest_NQR_line_MHz": 0.156}, "H5": {"Vzz_1e21_V_per_m2": 2.65, "asymmetry": 0.13, "isotope": "2H", "quadrupole_coupling_size_MHz": 0.183, "highest_NQR_line_MHz": 0.143}, "H6": {"Vzz_1e21_V_per_m2": 2.79, "asymmetry": 0.04, "isotope": "2H", "quadrupole_coupling_size_MHz": 0.193, "highest_NQR_line_MHz": 0.146}, "H7": {"Vzz_1e21_V_per_m2": 1.43, "asymmetry": 0.18, "isotope": "2H", "quadrupole_coupling_size_MHz": 0.099, "highest_NQR_line_MHz": 0.078}, "H8": {"Vzz_1e21_V_per_m2": 2.94, "asymmetry": 0.06, "isotope": "2H", "quadrupole_coupling_size_MHz": 0.203, "highest_NQR_line_MHz": 0.156}, "H9": {"Vzz_1e21_V_per_m2": 2.48, "asymmetry": 0.11, "isotope": "2H", "quadrupole_coupling_size_MHz": 0.171, "highest_NQR_line_MHz": 0.133}, "O1": {"Vzz_1e21_V_per_m2": -14.6, "asymmetry": 0.11, "isotope": "17O", "quadrupole_coupling_size_MHz": 9.01, "highest_NQR_line_MHz": 2.7}, "O2": {"Vzz_1e21_V_per_m2": -11.2, "asymmetry": 0.81, "isotope": "17O", "quadrupole_coupling_size_MHz": 6.91, "highest_NQR_line_MHz": 1.89}, "O3": {"Vzz_1e21_V_per_m2": 11.8, "asymmetry": 0.02, "isotope": "17O", "quadrupole_coupling_size_MHz": 7.33, "highest_NQR_line_MHz": 2.2}, "O4": {"Vzz_1e21_V_per_m2": -13.2, "asymmetry": 0.42, "isotope": "17O", "quadrupole_coupling_size_MHz": 8.16, "highest_NQR_line_MHz": 2.37}, "N1": {"Vzz_1e21_V_per_m2": -4.1, "asymmetry": 0.05, "Vzz_axis": "at 87° to its shortest bond (to C)", "isotope": "14N", "quadrupole_coupling_size_MHz": 2.03, "highest_NQR_line_MHz": 1.55}, "N2": {"Vzz_1e21_V_per_m2": 3.04, "asymmetry": 0.75, "Vzz_axis": "at 86° to the line to its nearest atom, an H", "isotope": "14N", "quadrupole_coupling_size_MHz": 1.5, "highest_NQR_line_MHz": 1.41}, "F1": {"Vzz_1e21_V_per_m2": 28.8, "asymmetry": 0.15}, "F2": {"Vzz_1e21_V_per_m2": 28.4, "asymmetry": 0.18}, "F3": {"Vzz_1e21_V_per_m2": 28.7, "asymmetry": 0.19}, "F4": {"Vzz_1e21_V_per_m2": 28.7, "asymmetry": 0.19}}}, "ground_state": {"method": "r²SCAN+rVV10", "program": "dft", "energy_above_hull_meV_per_atom": 287, "magnetic_order": "none"}, "notes_on_the_results": {"notes": ["By Löwdin's projections, N1's p orbital along the axis of Vzz holds 1.43 electrons, and the two across it 1.20 each on average; N2's p orbital along the axis of Vzz holds 1.18 electrons, and the two across it 1.38 each on average. These counts move charge from anions to cations, so they compare only between sites with like neighbours, and to about 0.03 electron. In our tests such counts followed large changes of a gradient, but not always those of about 10%.", "Where the asymmetry is near 1, Vzz's sign and axis say little.", "The remaining notes are on the crystal's structure and ground state.", "Its volume ends 7% smaller than in the measured structure from which it began. The calculation leaves out thermal and zero-point expansion."]}, "run_times": {"this_property": ["r²SCAN+rVV10 single point with electric field gradients (64 atoms, 72 k-points): 27 s on 16 vCPUs (AMD EPYC).", "r²SCAN+rVV10 single point (64 atoms, 72 k-points): 45 s on 16 vCPUs (AMD EPYC).", "Together these used 19 vCPU-minutes."]}}